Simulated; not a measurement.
{"formula": "Co2AlSi2", "space_group": "P-3m1", "property": "vacancy", "of": {"defect": "Co vacancy", "charge": 0}, "method": {"name": "r²SCAN supercell, relaxed in a fixed cell", "program": "dft", "known_error": "In 25 pure metals the vacancy's energy was 0.3 eV from the measured one on average and up to 1.1 eV off; no alloy or metallic compound was checked, and of magnetic compounds only two oxides, whose O vacancies were 0.3 and 0.9 eV too high."}, "notes": ["It is in a supercell of 70 atoms that repeats every 10.0 Å.", "In the compound the chemical potential of Co is at most its element's, and wherever it is lower, the vacancy costs less by as much.", "The remaining notes are on the crystal's structure and ground state.", "A real form can lie above another if it is made at high pressure or temperature. DFT can also misrank two forms, as r²SCAN puts rutile above anatase, and hcp Co above bcc.", "r²SCAN puts the magnetic metals Cr, Fe and Co too low in energy beside many of their compounds, so one that has been made can seem unstable, most of all where that element is among its competing phases."], "structure": {"cell": {"a": 3.894, "c": 4.583}, "sites": [["Co", "2d", "1/3", "2/3", 0.1618], ["Al", "1a", 0, 0, 0], ["Si", "2d", "1/3", "2/3", 0.6519]], "relaxed_in": "r²SCAN", "starting_structure": "a calculated one from the Materials Project"}, "values": {"formation_energy_with_its_atom_put_in_its_element_eV": 1.11, "the_same_with_no_atom_moved_eV": 1.44, "element_as": "ferromagnetic fcc Co (space group Fm-3m, lower in r²SCAN than its usual form)", "change_of_net_moment_muB": 0.0}, "ground_state": {"method": "r²SCAN", "program": "dft", "energy_above_hull_meV_per_atom": 31, "magnetic_order": "none"}, "notes_on_the_results": {"notes": ["Relaxing moves the nearest atoms: 5 Si by between 0.05 Å inwards and 0.12 Å outwards; 3 Al by 0.08 Å inwards on average; 3 Co by 0.01 Å outwards on average.", "A learned potential (PET-OMat) gave DFT its first guess, and found no other low minimum by pushing the atoms around this vacancy.", "The remaining notes are on the crystal's structure and ground state.", "The crystal lies 31 meV per atom above another structure of this formula, one from our own calculations in space group P3m1."]}, "run_times": {"this_property": ["The learned potential PET-OMat, relaxations of a supercell with a vacancy (69 atoms, 1 defect position): 50 s on 16 vCPUs (AMD EPYC).", "r²SCAN relaxation in a fixed cell, 2 runs (3×3×3 k-mesh, 4 steps): 74 s (69 atoms) and 86 s (70 atoms) on 16 vCPUs (AMD EPYC).", "r²SCAN single point, 4 runs (69 atoms): from 65 s (3×3×3 k-mesh) to 5.8 min (180 k-points) on 16 vCPUs (AMD EPYC), summing to 11 min.", "r²SCAN single point, 2 runs (5 atoms): 6 s (378 k-points) and 24 s (2,520 k-points) on 4 vCPUs (AMD EPYC).", "Together these used 3.9 vCPU-hours.", "Its runs, timed or not, include those on the perfect crystal, but not any shared ones behind its element's energy."]}}